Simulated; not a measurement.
{"fragment": "H2O", "formula": "H2O", "covered_by": "(Cp)*, 3 in the cell, or 1.9 a nm²", "abbreviations": {"Cp": "cyclopentadienyl, C5H5"}, "face": "Rh(111)", "about": "Part of a network of reactions for the thermal atomic layer deposition of Rh on itself. The slab was cut from the crystal at rev-vdW-DF2's lattice (a = 3.811 Å), and is 6.6 Å thick, with its lowest 50% of atoms held. In rev-vdW-DF2's tests of this slab with Cl, CO and an adatom, a finer k-mesh than the energies' moved an energy of adsorption by up to 0.01 eV (0.6%), a wider cell (where the site was the same) by 0.04 eV (2.1%), and more held layers by 0.06 eV (3.0%), where the percentages are of those energies' mean size. The clean slab has no moment in rev-vdW-DF2, but r²SCAN+rVV10 has a magnetic state that is 3 meV an atom lower, which isn't used.", "method": "Plane-wave PAW DFT in our DFT code. rev-vdW-DF2 made the structures and vibrations, from starts that learned potentials proposed, and r²SCAN+rVV10, optB88-vdW and RPBE are single points on those structures. optB88-vdW is close kin to rev-vdW-DF2, so their agreement shows little. RPBE has no dispersion, so it binds large fragments too weakly, to the slab and to each other. A star marks what is adsorbed. Energies are electronic, with no zero-point energy unless they say so. PET-MAD ran with D3 dispersion. The slab is Rh100, with its lowest 50 atoms held, in a cell of 1.57 nm² by 22.5 Å, with a dipole correction. Its k-mesh is 2×2 shifted for structures and 3×3 for energies, which are extrapolated from a Gaussian smearing of 0.2 eV. Each energy had a search for lower electronic states. rev-vdW-DF2's also tested for a magnet, and the other methods have spin only where it found one. In a bond or a structure the slab's atoms are marked (s) and the layer's (l), and z is from the slab's highest atom under the layer alone. Atoms count as bonded within 1.22 times the sum of their covalent radii plus 0.1 Å, and hollows of different stacking aren't told apart. Wavenumbers are with the slab held still, so by the reduced mass the stretch of a bond to one of its atoms is too low, by up to about half where that atom is much the lighter. The layer is held still too, so the stretch of a heavy atom's bond to one of its light atoms can be several times too low. The layer's copies are spectators, and whatever the equation names is added to them. Every structure has that same count, which stay whole on the slab but are arranged anew, and its energy is taken against the layer alone, as its own search arranged it, which needn't be the lowest way. What is added can squeeze the spectators into the rest of a small cell, which can cost more than on a wide face at this coverage. Only a metal atom that is added, bare or in a complex, may bond to spectators, and not if one of its ligands is their like. Any other bond to one counts as another species, and so as another step. Whether such a layer would form, or last at a process's temperature, isn't tested here.", "the_layer_alone_in_rev-vdW-DF2": {"copies_by_their_bonds": {"C to 1 Rh (×5)": 3}}, "known_errors": ["Against 9 binding energies of H, O and small molecules on Ru, Rh and Ir, derived from measurements, the mean absolute error was 0.33 eV (29% of the mean size) in rev-vdW-DF2, 0.49 (43%) in r²SCAN+rVV10, 0.33 (29%) in optB88-vdW and 0.29 (25%) in RPBE. In rev-vdW-DF2, all of them were too strong. RPBE's error is mostly that of NH₃ and two alkanes, which it binds too weakly or not at all. In rev-vdW-DF2, 7 differences between them of over 0.2 eV (0.61 on average) were 25% off, and 100% had the right sign. So rev-vdW-DF2 missed our pass mark (0.2 eV and 25%, with differences under 50% off and 85% right in sign). Trends between faces are barely tested. No measured case had a halogen, a precursor or a large ligand, or was on Mo or a compound.", "That check is of clean faces. Among spectators only two values were checked, water's binding among O on Ru and CO's barrier to burning among O on Rh (with 0.44 of a layer, against the measured 0.5), and the mean absolute error was 0.18 eV (20% of the mean size) in rev-vdW-DF2, 0.33 (37%) in r²SCAN+rVV10, 0.18 (21%) in optB88-vdW and 0.27 (30%) in RPBE. These are too few for a pass.", "A lower arrangement may exist. A fragment that is no step's reactant has seldom had such a start.", "Of 161 random states and tops on covered faces, a search twice as long from another seed found one lower by over 0.1 eV for 29 (18%), by 1.12 eV at most, and only a higher one for 25. It found one for 1 of the 2 that had none.", "In 14 random cases with no spin in the narrower cells, VASP's r²SCAN+rVV10 gave the saddles' heights over their two ends within 0.008 eV of this program's on average (1.0% of their mean size), and 0.04 eV at worst."], "search": "The learned potential PET-MAD relaxed 69 starts, and then 32 changes to the lowest. Another learned potential relaxed the lowest again. DFT relaxed 4 of the proposed structures.", "reaction": "H2O(g) → H2O*", "its_energy_eV": {"covered": {"rev-vdW-DF2": -0.41, "r²SCAN+rVV10": -0.48, "optB88-vdW": -0.46, "RPBE": -0.11, "range": "0.37 eV, 101% of their mean size (0.07 eV without RPBE)", "signs": "agree"}, "clean": {"rev-vdW-DF2": -0.5, "r²SCAN+rVV10": -0.64, "optB88-vdW": -0.51, "RPBE": -0.08}}, "rise_from_the_clean_face_eV": {"rev-vdW-DF2": 0.09, "r²SCAN+rVV10": 0.17, "optB88-vdW": 0.06, "RPBE": -0.03, "range": "0.20 eV, of values near zero (0.11 eV without RPBE)", "signs": "too near zero to tell"}, "in_rev-vdW-DF2": {"bonded": "no bond to the slab", "bonded_on_the_clean_face": "O to 1 Rh", "bonds_to_the_slab_Å": "none, and the nearest contact is 2.54 Å", "own_bonds_Å": {"O1–H2": 0.97, "O1–H3": 0.99}, "bader_charge_e": -0.07, "bader_charges_e": {"O1": -1.11, "H2": 0.53, "H3": 0.51}, "work_function_eV": {"the_layer_alone": 4.02, "with_it": 4.18}, "wavenumbers_cm-1": "45 55 106 184 228 405 1552 3323 3696", "to_the_nearest_spectators_Å": ["O1–H(l) 2.57", "O1–H(l) 2.77", "O1–H(l) 2.83"], "structure_Å": "O1 0.00 0.00 3.02; H2 0.88 -0.33 3.25; H3 0.05 0.09 2.03; H(l) -2.48 0.23 2.40; H(l) -0.38 -2.69 2.43; H(l) 1.43 2.37 2.38"}, "notes": ["Some of the clean face's values are from a cell of another width.", "H2O* is bound differently on the clean face (O to 1 Rh), so the two faces' values are of unlike states."], "run_times": ["a search for a fragment's layers with the learned potential PET-MAD (160 atoms): 1,438 s on 16 vCPUs (AMD EPYC).", "anneals by molecular dynamics, and relaxations with a learned potential, and not DFT (130 atoms): 100 s on one shared H100.", "relaxations with a learned potential, and not DFT, 2 runs (130 to 133 atoms): 1 to 2 s each on one shared H100.", "rev-vdW-DF2 relaxation of a slab in our DFT code, 8 runs (130 to 133 atoms): 118 to 667 s each on 16 vCPUs (AMD EPYC, Intel Xeon).", "rev-vdW-DF2 single point on a slab in our DFT code, with a search for lower electronic states, 4 runs (130 to 133 atoms): 82 to 2,920 s each on 16 vCPUs (AMD EPYC, Intel Xeon).", "a search for a fragment's poses with the learned potential PET-MAD (103 atoms): 349 s on 16 vCPUs (Intel Xeon).", "a search for a fragment's poses among spectators with the learned potential PET-MAD (133 atoms): 712 s on 16 vCPUs (Intel Xeon).", "r²SCAN+rVV10 single point on a slab in our DFT code, with a search for lower electronic states, 2 runs (130 to 133 atoms): 442 to 692 s each on 16 vCPUs (AMD EPYC, Intel Xeon).", "optB88-vdW single point on a slab in our DFT code, with a search for lower electronic states, 2 runs (130 to 133 atoms): 140 to 285 s each on 16 vCPUs (AMD EPYC, Intel Xeon).", "RPBE single point on a slab in our DFT code, with a search for lower electronic states, 2 runs (130 to 133 atoms): 74 to 123 s each on 16 vCPUs (AMD EPYC).", "rev-vdW-DF2 force constants of an adsorbate by finite differences in our DFT code (133 atoms): 1,276 s on 16 vCPUs (Intel Xeon)."]}